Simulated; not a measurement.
{"formula": "Ca2TiSn2O8", "space_group": "C2/m", "property": "refractive index and optical absorption", "method": {"name": "r²SCAN by independent particles, moved to HSE06's gap, without excitons, local fields, phonons or spin–orbit coupling", "program": "dft", "known_error": "In our tests on 54 crystals with direct gaps over 1.2 eV, it missed the refractive index measured below the gap by 3% on average, while Abbe numbers were about a quarter too high, and absorption near the edge was often only half the measured."}, "notes": ["The onsets share the error of HSE06's gap. In our tests on 35 oxides of early transition metals to which it gave over 4 eV, HSE06's gap was always wider than the measured one, mostly an edge of absorption, by 1.0 eV on average.", "Coordinates of k are in the reciprocal axes of the conventional cell.", "The remaining notes are on the crystal's structure and ground state.", "In a wide-gap oxide of Ti, V, Nb, Ta, Mo or W, the gap in r²SCAN is typically 0 to 15% below the measured edge of absorption, by our tests."], "structure": {"cell": {"a": 11.23, "b": 6.349, "c": 5.152, "beta": 109.79}, "sites": [["Ca", "4i", 0.2783, 0, 0.8528], ["Ti", "2a", 0, 0, 0], ["Sn", "4h", 0, 0.2609, 0.5], ["O", "4i", 0.1, 0, 0.4041], ["O", "4i", 0.3892, 0, 0.5514], ["O", "8j", 0.1064, 0.2138, 0.9076]], "relaxed_in": "r²SCAN", "starting_structure": "a calculated one from the Open Quantum Materials Database"}, "values": {"refractive_index_at_long_wavelengths": 1.92, "electronic_permittivity": 3.69, "refractive_index_at_589_nm": 1.96, "refractive_index_at_589_nm_by_polarisation": {"at 32° from a": 1.9, "along b": 1.98, "at 13° from c": 2.01}, "birefringence_at_long_wavelengths": 0.091, "birefringence_at_589_nm": 0.106, "abbe_number": 30, "onset_of_direct_absorption_at_1_per_μm_eV": 4.43, "onset_above_band_gap_eV": 0.24, "onset_of_direct_absorption_at_10_per_μm_eV": 4.77, "direct_absorption_at_589_nm_per_μm": 0, "efficiency_of_an_ideal_solar_cell_0.5_μm_thick_by_direct_absorption_percent": 0.0}, "ground_state": {"method": "r²SCAN", "program": "dft", "energy_above_hull_meV_per_atom": 63, "magnetic_order": "none"}, "notes_on_the_results": {"notes": ["Every transition is moved up by 1.15 eV, which makes the least direct gap 4.43 eV, as in HSE06. The band gap in HSE06 is 4.19 eV, and without phonons nothing is absorbed between the two.", "The transition across r²SCAN's least direct gap, at a point near k = (1, 0.07, 0), is weak: its Kane energy 2|p|²/m is 0.51 eV, as a mean over polarisations. The first transition at that point whose mean Kane energy is 1 eV or more lies 2.36 eV higher.", "Some polarisation reaches 1 per μm at 4.43 eV, and at 4.59 eV all of them do, a spread of 0.16 eV. The first polarisation lies at 5° from c and the last nearly perpendicular to the bc plane, 89° apart.", "Up to 11 eV, the mean ε₂, smoothed, has peaks of 2.9 at 5.7 eV, 4.8 at 8.1 eV, 4.0 at 9.1 eV and 4.1 at 10.3 eV."]}, "run_times": {"this_property": ["HSE06 single point with band energies (13 atoms, 32 k-points, bands at 9 k-points): 19 s on 16 vCPUs (AMD EPYC).", "r²SCAN single point with independent-particle optics, 2 runs (13 atoms, 120 k-points): 16 s (1 k-point for the optics, 36 empty bands) and 3.4 min (54 empty bands) on 4 vCPUs (AMD EPYC).", "Together these used 20 vCPU-minutes."]}}